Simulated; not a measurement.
{"formula": "BaCoSb2", "space_group": "Cmcm", "property": "electric field gradients and quadrupole couplings", "method": {"name": "r²SCAN+rVV10", "program": "dft", "known_error": "In our tests on 74 crystals, none a known magnet or with a U, 83 quadrupole couplings lay typically 10% from the measured ones, but small ones can be far off, and in four salts with nearly degenerate d orbitals Fe's Mössbauer splittings were mostly 1.6 to 3 times too large."}, "notes": ["The gradients are for atoms at rest. Vzz is the tensor's principal value of largest size. A coupling is the size of eQVzz/h, for the isotope's tabulated quadrupole moment Q (Stone, IAEA, INDC(NDS)-0833, 2021). A site's number counts its element's sites in the structure's order.", "Spin–orbit coupling is left out, which can move the gradients at and beside Sb. In our tests it moved some heavy elements' by next to nothing, and Bi's in Bi₂Se₃ by over half.", "The gradients are those of the magnetic state, whose order, uneven filling of the orbitals or slight distortion can give a site a gradient or an asymmetry that the structure's symmetry forbids. Where it makes a site's atoms differ, the largest is given. An NQR line leaves out the hyperfine field of that order, which would split it.", "The remaining notes are on the crystal's structure and ground state.", "r²SCAN puts the magnetic metals Cr, Fe and Co too low in energy beside many of their compounds, so one that has been made can seem unstable, most of all where that element is among its competing phases.", "r²SCAN+rVV10 can give a metal moments that are too large, or that the real one lacks, and can choose the wrong order."], "caution": "Some of these results are doubtful; see the notes after them.", "structure": {"cell": {"a": 4.806, "b": 18.06, "c": 4.795}, "sites": [["Ba", "4c", 0, 0.1057, 0.25], ["Co", "4c", 0, 0.3113, 0.25], ["Sb", "4c", 0, 0.4494, 0.25], ["Sb", "4c", 0, 0.7498, 0.25]], "relaxed_in": "r²SCAN+rVV10", "starting_structure": "a calculated one from the Open Quantum Materials Database"}, "values": {"sites": {"Ba": {"Vzz_1e21_V_per_m2": -1.44, "asymmetry": 0.97, "isotope": "137Ba", "quadrupole_coupling_size_MHz": 8.23, "highest_NQR_line_MHz": 4.71}, "Co": {"Vzz_1e21_V_per_m2": -2.8, "asymmetry": 0.39, "isotope": "59Co", "quadrupole_coupling_size_MHz": 28.4, "highest_NQR_line_MHz": 5.99}, "Sb1": {"Vzz_1e21_V_per_m2": 29.7, "asymmetry": 0.83, "Vzz_axis": "along c", "isotope": "121Sb", "quadrupole_coupling_size_MHz": 390, "highest_NQR_line_MHz": 106}, "Sb2": {"Vzz_1e21_V_per_m2": -18.1, "asymmetry": 0.24, "Vzz_axis": "along b", "isotope": "121Sb", "quadrupole_coupling_size_MHz": 238, "highest_NQR_line_MHz": 70.6}}}, "ground_state": {"method": "r²SCAN+rVV10", "program": "dft", "energy_above_hull_meV_per_atom": 110, "magnetic_order": "antiferromagnetic"}, "notes_on_the_results": {"notes": ["By Löwdin's projections, Sb1's p orbital along the axis of Vzz holds 0.98 electrons, and the two across it 1.26 each on average; Sb2's p orbital along the axis of Vzz holds 1.31 electrons, and the two across it 1.11 each on average. These counts move charge from anions to cations, so they compare only between sites with like neighbours, and to about 0.03 electron. In our tests such counts followed large changes of a gradient, but not always those of about 10%.", "At Ba and Co, a coarser mesh of k-points may change the gradient by up to a quarter, or by 0.04 × 10²¹ V/m² where it is small.", "Where the asymmetry is near 1, Vzz's sign and axis say little.", "The remaining notes are on the crystal's structure and ground state.", "In its magnetic order, a distortion strains the crystal by up to 0.5% and shifts atoms by up to 0.02 Å, which is averaged out in the structure that is given."]}, "run_times": {"this_property": ["r²SCAN+rVV10 single point with electric field gradients, 2 runs (16 atoms, spin-polarised): 2.4 min (240 k-points) and 4.2 min (480 k-points) on 16 vCPUs (AMD EPYC).", "r²SCAN+rVV10 single point (16 atoms, 240 k-points, spin-polarised): 3.0 min on 16 vCPUs (AMD EPYC).", "Together these used 2.6 vCPU-hours."]}}